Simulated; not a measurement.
{"formula": "Cd3ZnTe4", "space_group": "I-42m", "property": "band gap", "method": {"name": "HSE06, without phonons or spin–orbit coupling, but for the values that name the coupling", "program": "dft", "known_error": "In our tests on 150 semiconductors to which it gave 1 to 4 eV, HSE06 missed the measured gap by 0.3 eV on average, and was up to about 1 eV too narrow in ionic ones."}, "notes": ["The change that spin–orbit coupling makes to the gap is from HSE06 made self-consistent with it.", "In our tests on 16 gaps under 4 eV, HSE06 with the coupling was 0.2 eV narrower than measured on average, and it can be 1 eV narrower in an ionic crystal."], "values": {"band_gap_eV": 1.71, "gap_type": "direct", "valence_top_at": "Γ", "conduction_bottom_at": "Γ", "least_direct_gap_eV": 1.71, "band_gap_with_spin_orbit_eV": 1.41, "least_direct_gap_with_spin_orbit_eV": 1.41}, "structure": {"cell": {"a": 6.41, "c": 12.792}, "sites": [["Cd", "2a", 0, 0, 0], ["Cd", "4d", 0, 0.5, 0.25], ["Zn", "2b", 0, 0, 0.5], ["Te", "8i", 0.2377, 0.2377, 0.3802]], "relaxed_in": "r²SCAN+rVV10", "starting_structure": "a calculated one from the Alexandria database"}, "ground_state": {"method": "r²SCAN+rVV10", "program": "dft", "energy_above_hull_meV_per_atom": 4, "band_gap_eV": 1.29, "band_gap_with_spin_orbit_eV": 1.03, "magnetic_order": "none"}, "run_times": {"this_property": ["HSE06 single point, 2 runs (8 atoms): 22 s (16 k-points) and 70 s (75 k-points) on 16 vCPUs (AMD EPYC).", "HSE06+SOC single point (8 atoms, 16 k-points): 2.2 min on 16 vCPUs (AMD EPYC).", "Together these used 60 vCPU-minutes."]}}